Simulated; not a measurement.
{"formula": "La2RhRuO8", "space_group": "P-1", "property": "magnetic ordering temperature, exchange couplings and magnons", "method": {"name": "r²SCAN fit to collinear orders' energies, with a classical Monte Carlo", "program": "The DFT code and UppASD 6.0.2", "known_error": "On insulators in our tests, it came within a quarter of the measured ordering temperature for 8 of 17, and was mostly too high."}, "notes": ["These values belong to the calculated collinear order, which may well not be the real one, and another order would have others.", "The couplings are from the energies of collinear orders, with the relaxed crystal held. 30 runs were made, in cells of up to 48 atoms, of which 3 are left out, for moments that changed their sizes or directions. The k-meshes have 36 to 120 points. The order's distortion, which is averaged out of the structure, is left out of these runs too. It lowers the calculated order, so the model can understate that order's stability and its ordering temperature.", "The model leaves out anisotropy, which can hold a collinear order against a small gain.", "The Curie–Weiss temperature is much rougher than an ordering temperature, and can have the wrong sign where couplings compete.", "A coupling's neighbours are the number of such pairs that an atom of its first site has, on average.", "The remaining notes are on the crystal's structure and ground state.", "The ground state leaves out spin–orbit coupling, which is strong on Rh and Ru, and can change or remove the moments, and with them the order and any gap.", "r²SCAN can choose the wrong magnetic order, or give one to a crystal that really has none."], "caution": "Some of these results are doubtful; see the notes after them.", "structure": {"cell": {"a": 5.176, "b": 6.057, "c": 6.039, "alpha": 76.41, "beta": 75.07, "gamma": 69.93}, "sites": [["La", "2i", 0.3846, 0.3479, 0.8037], ["Rh", "1a", 0, 0, 0], ["Ru", "1b", 0, 0, 0.5], ["O", "2i", 0.2081, 0.6704, 0.0316], ["O", "2i", 0.2156, 0.0689, 0.6814], ["O", "2i", 0.2401, 0.6774, 0.5225], ["O", "2i", 0.232, 0.0601, 0.1857]], "relaxed_in": "r²SCAN", "starting_structure": "a calculated one from the Alexandria database"}, "values": {"neel_temperature_K": null, "mean_field_temperature_K": null, "curie_weiss_temperature_K": -133, "model_keeps_the_order": false, "magnon_bandwidth_meV": null, "mean_spins_with_what_they_induce_μB": {"Rh": 2.0, "Ru": 2.9}, "chief_couplings": [{"pair": "Rh–Ru", "distance_Å": 3.02, "neighbours": 2, "spins": "half opposed", "J_meV": 1.4}, {"pair": "Rh–Ru", "distance_Å": 5.28, "neighbours": 2, "spins": "half opposed", "J_meV": -0.6}, {"pair": "Rh–Ru", "distance_Å": 6.1, "neighbours": 2, "spins": "half opposed", "J_meV": -0.8}, {"pair": "Rh–Ru", "distance_Å": 7.11, "neighbours": 2, "spins": "half opposed", "J_meV": -3.1}, {"pair": "Rh–Rh", "distance_Å": 5.18, "neighbours": 2, "spins": "opposed", "J_meV": -1.1}, {"pair": "Rh–Rh", "distance_Å": 6.04, "neighbours": 2, "spins": "opposed", "J_meV": -3.7}, {"pair": "Ru–Ru", "distance_Å": 6.04, "neighbours": 2, "spins": "opposed", "J_meV": -17.7}, {"pair": "Ru–Ru", "distance_Å": 6.48, "neighbours": 2, "spins": "parallel", "J_meV": -0.8}]}, "ground_state": {"method": "r²SCAN", "program": "dft", "energy_above_hull_meV_per_atom": 91, "magnetic_order": "antiferromagnetic"}, "notes_on_the_results": {"notes": ["They are fitted to E = −Σ J e·e over pairs of unit vectors, so a positive J favours parallel spins. There are 16 couplings, out to 7.5 Å, which take in those of longer bonds. Of the couplings, 8 are too small to tell from none, and taken as none. The fit has no separate term for 3 bonds within that reach, the shortest at 6.63 Å, so their couplings are either missing or taken in by others. The fit misses the energies by 0.48 meV per spin, where those energies span 27 meV per spin. So large a misfit could hide weak couplings that matter, so the results are rough.", "All of one atom's couplings add up to: Rh +9.46, Ru +33.7 meV. In such a sum each counts as positive where it favours this order. In the model, parallel spins lie 26 meV per spin above this order, with the structure held.", "Cooled in UppASD, the model ends in a spiral or canted state, 3.6 meV per spin below this order. That gain is 24.9% of the cooled state's energy. In that state the Rh–Rh pairs at 5.18 Å that are opposed in this order have a mean cosine of +0.57, and the Rh–Ru pairs at 7.11 Å that are parallel in this order have a mean cosine of −1.00.", "In a classical Monte Carlo (UppASD) the cooled state orders at 56 K, against 146 K in mean field. Since that state isn't the collinear order that was calculated, neither of its temperatures is given as a value. In one direction its order has next to no stiffness, since its layers or chains are hardly coupled or since couplings cancel, and a lone layer or chain of such spins never quite orders. So the Monte Carlo's figure is only an estimate: the temperature at which the order spreads across the finite sample that was simulated, or across one of its layers. Whether and where the real crystal orders would depend on its anisotropy and on quantum fluctuations, which are left out.", "With the same couplings, quantum spins that all had one S would have mean-field and Curie–Weiss temperatures (S + 1)/S times as large as these classical ones. But the model's moments differ in size, and if the real spins do too, no such factor holds.", "The remaining notes are on the crystal's structure and ground state.", "In its magnetic order, a distortion shifts atoms by up to 0.02 Å, which is averaged out in the structure that is given.", "Without a U, the gap in r²SCAN of a compound with moments on an open d shell can be several times too narrow."]}, "run_times": {"this_property": ["r²SCAN single point, 30 runs (spin-polarised): from 12 s (12 atoms, 120 k-points) to 35 s (24 atoms, 60 k-points) on 16 vCPUs (AMD EPYC), summing to 11 min.", "UppASD, classical Heisenberg Monte Carlo temperature scan with the model's ground state (8 spins and 48 couplings per cell, supercells of some thousands of spins): 64 s on 16 vCPUs (AMD EPYC).", "Together these used 3.3 vCPU-hours."]}}